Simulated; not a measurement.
{"formula": "MnTcO4F", "space_group": "C2/m", "property": "refractive index and optical absorption", "method": {"name": "r²SCAN+U by independent particles, moved to HSE06's gap, without excitons, local fields, phonons or spin–orbit coupling", "program": "dft", "known_error": "We have no test on magnets, and in our tests on 54 other crystals with direct gaps over 1.2 eV, it missed the refractive index measured below the gap by 3% on average."}, "notes": ["In a magnet one shift for all transitions is crude, and those within an ion's own shell, which colour many such crystals, are missing.", "The onsets share the error of HSE06's gap. In our tests on 44 magnetic insulators of 3d metals, HSE06 missed the measured gap, mostly an edge of absorption, by 0.7 eV on average, and was usually too wide.", "The remaining notes are on the crystal's structure and ground state.", "In our tests on oxides, the gap in r²SCAN with a U missed measured ones by 0.5 eV on average, and was about as often too wide as too narrow.", "r²SCAN+U can choose the wrong magnetic order, or give one to a crystal that really has none."], "structure": {"cell": {"a": 8.792, "b": 7.122, "c": 8.083, "beta": 116.47}, "sites": [["Mn", "4i", 0.1683, 0, 0.1804], ["Tc", "4i", 0.3592, 0, 0.7007], ["O", "4i", 0.2166, 0, 0.47], ["O", "4i", 0.4376, 0, 0.2793], ["O", "8j", 0.1694, 0.3032, 0.1949], ["F", "4i", 0.0871, 0, 0.9033]], "relaxed_in": "r²SCAN+U (U = 1.7 eV on Mn)", "starting_structure": "a calculated one from the Alexandria database"}, "values": {"refractive_index_at_long_wavelengths": 2.05, "electronic_permittivity": 4.22, "refractive_index_at_589_nm": 2.26, "refractive_index_at_589_nm_by_polarisation": {"at 27° from c": 2.16, "along b": 2.28, "at 54° from a": 2.33}, "birefringence_at_long_wavelengths": 0.1, "birefringence_at_589_nm": 0.171, "abbe_number": null, "onset_of_direct_absorption_at_1_per_μm_eV": 2.24, "onset_above_band_gap_eV": 0.0, "onset_of_direct_absorption_at_10_per_μm_eV": 2.85, "direct_absorption_at_589_nm_per_μm": 0, "efficiency_of_an_ideal_solar_cell_0.5_μm_thick_by_direct_absorption_percent": 16.6}, "ground_state": {"method": "r²SCAN+U", "program": "dft", "energy_above_hull_meV_per_atom": 37, "magnetic_order": "antiferromagnetic"}, "notes_on_the_results": {"notes": ["Every transition is moved up by 0.85 eV, which makes the least direct gap 2.24 eV, as in HSE06. That is also its band gap.", "The transition across r²SCAN+U's least direct gap is weak: its Kane energy 2|p|²/m is 0.13 eV, as a mean over polarisations. The first transition at that point whose mean Kane energy is 1 eV or more lies 2.33 eV higher.", "Some polarisation reaches 1 per μm at 2.24 eV, and at 2.54 eV all of them do, a spread of 0.30 eV. The first polarisation lies at 47° from a and the last along b, 90° apart.", "Up to 9 eV, the mean ε₂, smoothed by 0.1 eV, has peaks of 2.5 at 3.1 eV, 8.1 at 5.2 eV and 3.5 at 7.5 eV.", "The mean index rises by 0.1081 from 656 to 486 nm, for an Abbe number of 11.7, which doesn't count, since the crystal absorbs at or near those wavelengths.", "Sunlight (AM1.5G) offers 10.0 mA/cm² above the band gap of 2.24 eV, of which a film 500 nm thick on a mirror, with no reflection at its front, absorbs 9.3. With only the radiative loss of a perfect absorber with that gap, a film's efficiency would be 16.6%."]}, "run_times": {"this_property": ["HSE06 single point with band energies (28 atoms, 20 k-points, bands at 6 k-points, spin-polarised): 77 s on 16 vCPUs (Intel Xeon).", "r²SCAN+U single point with independent-particle optics (28 atoms, 90 k-points, 255 bands, k·p interpolation between the k-points, spin-polarised): 82 s on 16 vCPUs (AMD EPYC).", "r²SCAN+U single point with independent-particle optics (28 atoms, 90 k-points, 1 k-point for the optics, 77 empty bands, spin-polarised): 28 s on 16 vCPUs (AMD EPYC).", "Together these used 50 vCPU-minutes."]}}